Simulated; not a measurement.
{"formula": "Na3NiO3", "space_group": "P-1", "property": "electric field gradients and quadrupole couplings", "method": {"name": "r²SCAN+U (U = 2.4 eV on Ni)", "program": "our DFT code", "known_error": "In our tests on 74 crystals, none a known magnet or with a U, 83 quadrupole couplings lay typically 10% from the measured ones, but small ones can be far off, and in four salts with nearly degenerate d orbitals Fe's Mössbauer splittings were mostly 1.6 to 3 times too large."}, "notes": ["The gradients are for atoms at rest. Vzz is the tensor's principal value of largest size. A coupling is the size of eQVzz/h, for the isotope's tabulated quadrupole moment Q (Stone, IAEA, INDC(NDS)-0833, 2021). A site's number counts its element's sites in the structure's order.", "The gradient at Ni is less sure than the known error says. In our repeats of gradients over 0.3 × 10²¹ V/m² that passed our other checks, our DFT code's and VASP's sizes differed by over a quarter at 17 of 48 sites of Ni and 12 of 44 of Ir, against 4% of all others.", "The gradients are those of the magnetic state, whose order, uneven filling of the orbitals or slight distortion can give a site a gradient or an asymmetry that the structure's symmetry forbids. Where it makes a site's atoms differ, the largest is given. An NQR line leaves out the hyperfine field of that order, which would split it.", "The remaining notes are on the crystal's structure and ground state.", "In our tests on oxides, the gap in r²SCAN with a U missed measured ones by 0.5 eV on average, and was about as often too wide as too narrow.", "r²SCAN+U can choose the wrong magnetic order, or give one to a crystal that really has none."], "caution": "Some of these results are doubtful; see the notes after them.", "structure": {"cell": {"a": 5.712, "b": 5.816, "c": 6.288, "alpha": 64.71, "beta": 89.17, "gamma": 85.99}, "sites": [["Na", "2i", 0.0587, 0.2697, 0.4429], ["Na", "2i", 0.1397, 0.2638, 0.9836], ["Na", "2i", 0.4364, 0.7599, 0.7448], ["Ni", "2i", 0.3719, 0.6858, 0.3131], ["O", "2i", 0.2423, 0.5948, 0.102], ["O", "2i", 0.2556, 0.9668, 0.3465], ["O", "2i", 0.3067, 0.4189, 0.629]], "relaxed_in": "r²SCAN+U (U = 2.4 eV on Ni)", "starting_structure": "a calculated one from the Materials Project"}, "values": {"sites": {"Na1": {"Vzz_1e21_V_per_m2": 1.27, "asymmetry": 0.98, "isotope": "23Na", "quadrupole_coupling_size_MHz": 3.19, "highest_NQR_line_MHz": 1.83}, "Na2": {"Vzz_1e21_V_per_m2": 1.74, "asymmetry": 0.95, "Vzz_axis": "towards a neighbouring O", "isotope": "23Na", "quadrupole_coupling_size_MHz": 4.39, "highest_NQR_line_MHz": 2.5}, "Na3": {"Vzz_1e21_V_per_m2": -1.24, "asymmetry": 0.86, "Vzz_axis": "at 23° to its shortest bond (to O)", "isotope": "23Na", "quadrupole_coupling_size_MHz": 3.11, "highest_NQR_line_MHz": 1.73}, "Ni": {"Vzz_1e21_V_per_m2": -5.89, "asymmetry": 0.92, "isotope": "61Ni", "quadrupole_coupling_size_MHz": 23.1, "highest_NQR_line_MHz": 13.1}, "O1": {"Vzz_1e21_V_per_m2": 5.47, "asymmetry": 0.63, "isotope": "17O", "quadrupole_coupling_size_MHz": 3.38, "highest_NQR_line_MHz": 0.952}, "O2": {"Vzz_1e21_V_per_m2": 5.28, "asymmetry": 0.88, "isotope": "17O", "quadrupole_coupling_size_MHz": 3.27, "highest_NQR_line_MHz": 0.882}, "O3": {"Vzz_1e21_V_per_m2": -4.25, "asymmetry": 0.89, "isotope": "17O", "quadrupole_coupling_size_MHz": 2.63, "highest_NQR_line_MHz": 0.708}}}, "ground_state": {"method": "r²SCAN+U", "program": "our DFT code", "energy_above_hull_meV_per_atom": 19, "magnetic_order": "antiferromagnetic"}, "notes_on_the_results": {"notes": ["Where the asymmetry is near 1, Vzz's sign and axis say little.", "The remaining notes are on the crystal's structure and ground state.", "The electrons with a U may settle in several states, and this is the lowest that a search found in this cell."]}, "run_times": {"this_property": ["Our DFT code, r²SCAN+U single point with electric field gradients (28 atoms, 120 k-points, spin-polarised): 2.3 min on 16 vCPUs (Intel Xeon)."]}}